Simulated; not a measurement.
{"conductor": "Al (fcc)", "boundary": "Σ5 (210)[001] symmetric tilt boundary", "disorientation_deg": 36.9, "guest": "Ti", "series": ["The resistance that guests add to the Σ5 (210)[001] symmetric tilt boundary of Al (fcc)", "The resistance that Ti adds to conductors' grain boundaries"], "method": "Landauer transmission at zero bias between two semi-infinite perfect crystals, from plane-wave PAW DFT in our DFT code, in r²SCAN, PBEsol and LAK (the meta-GGA of Lebeda, Aschebrock and Kümmel), all on one structure. The junction's potential comes from a slab of 57 atoms, with about 15 Å or more of each crystal, k-points that span 38 Å or more, a Gaussian smearing of 0.1 eV and no search for lower electronic states. Each crystal's potential comes from a bulk run of its own. The plane waves fade out smoothly around 360 eV in r²SCAN, 330 eV in PBEsol and 570 eV in LAK. The conductance per area, G, is averaged over the electrons' energies at 300 K, with the atoms at rest, and is summed over 1,353 inequivalent k-points in r²SCAN, which the program refined. With G₁ and G₂ the perfect crystals' ballistic conductances, the specific resistance is 1/G − (1/G₁ + 1/G₂)/2, a formula that takes the arriving electrons' directions to be randomised. 1 fΩ m² is 10⁻¹⁵ Ω m². Those sizes and methods are of the cell with 5.61 guests per nm². The clean boundary has the same cutoffs, in its own repeat.", "structure_found_by": "The clean boundary is flat, ordered and at 0 K. 1,592 trials on interatomic potentials, ranked by the learned potential PET-MAD, proposed its forms. r²SCAN relaxed the best in a periodic bicrystal, whose boundaries are about 15 Å apart, and this is the lowest that ended soundly, or the simplest that ties with it. It was then set between two perfect crystals at r²SCAN's lattice, which were held at the offset of that bicrystal's grains, and r²SCAN relaxed the 21 Å between them again, in a slab with about 7 Å or more of each. At 1.12 guests per nm², a learned potential proposed the guest's sites, r²SCAN relaxed 6 of them, and the lowest sound one was taken. Each denser cell starts from that site in a smaller repeat, with no new search, so it needn't be the lowest form at its coverage, and whether it would form wasn't calculated. Every cell was relaxed as a bicrystal with guests at one of its two boundaries, whose grains could part and slide, and then between perfect crystals as the clean one was. The guests are an ordered array, and not a random one. The dilute guest had no moment over 0.1 μB, so no cell has spin.", "tests": "On 15 ordered grain boundaries in 11 conductors, 25 Å of each crystal in the slab changed the resistance by at most 0.5%. Relaxing a region about 10 Å thicker around each of those boundaries changed its resistance by at most 2%. As a second code, SIESTA with TBtrans repeated 200 of our smaller ordered boundaries in PBEsol, on the same structures and by the same formula. Of those, 95 had a guest, and 183 were drawn at random. It gave no result on 2 more. Our DFT code's whole resistance differed from SIESTA's by a median 1.3%, and by at most 20%. In seven null tests, in which the guest was the host's own atom in a shaken supercell, the resistance came within 1.5% of the clean boundary's, and our margin for a real change is twice that. Without the refined run, what the guests add in the main method moved by a median 0.2% of the clean boundary's resistance, and by at most 3%, in 51 cells of 19 cases. A null test at copper's coherent twin was then 3.6% off, so without that run the margin is 7% at a boundary that reflects under a tenth.", "lab_check": "We found no usable measurement of what a known amount of an impurity adds to a boundary's resistance. On elemental metals' clean boundaries this method missed its lab check, as in earlier studies, since real polycrystals resisted up to several times as much.", "the_dilute_site": {"about": "In r²SCAN, PBEsol and RPBE, on r²SCAN's structures, scaled to each method's lattice, at a fixed length and at 0 K. A negative energy favours the boundary over the guest's lowest site in the bulk. In 20 tests, twice the area moved such an energy by about 0.04 eV on average (3 to 6% of the mean size), and by 0.2 eV at most. The lab check above isn't of these energies.", "sort": "in place of Al", "distance_from_the_boundary's_plane_A": 2.84}, "by_coverage": [{"guests_per_nm2": 1.12, "guests'_spacing_along_their_rows_and_between_those_A": [8.9, 10.0], "doubts": ["Some of these results are doubtful; see the notes after them."], "results": {"r²SCAN": {"specific_resistance_fOhm_m2": 0.53, "conductance_per_fOhm_m2": 0.8077, "perfect_crystal's_ballistic_conductance_per_fOhm_m2": 1.41, "percent_of_channels_reflected": 42.8, "program's_estimate_of_the_k_sum's_error_in_the_conductance_percent": 0.9}, "PBEsol": {"specific_resistance_fOhm_m2": 0.474, "conductance_per_fOhm_m2": 0.8743, "perfect_crystal's_ballistic_conductance_per_fOhm_m2": 1.49, "percent_of_channels_reflected": 41.5, "program's_estimate_of_the_k_sum's_error_in_the_conductance_percent": 0.8}, "LAK": {"specific_resistance_fOhm_m2": 0.543, "conductance_per_fOhm_m2": 0.7899, "perfect_crystal's_ballistic_conductance_per_fOhm_m2": 1.38, "percent_of_channels_reflected": 42.9, "program's_estimate_of_the_k_sum's_error_in_the_conductance_percent": 0.8}}, "clean_boundary's_specific_resistance_fOhm_m2": {"r²SCAN": 0.437, "PBEsol": 0.386, "LAK": 0.45}, "added_resistance_fOhm_m2": {"r²SCAN": 0.093, "PBEsol": 0.088, "LAK": 0.094}, "added_as_percent_of_the_clean": {"r²SCAN": 21, "PBEsol": 23, "LAK": 21}, "agreement": "All 3 methods with a value have it raise the resistance, by 21% to 23%.", "in_r²SCAN": {"guest's_neighbours_within_1.25_times_its_shortest_bonds_A": {"Al": [2.74, 2.74, 2.79, 2.79, 2.8, 2.8, 2.81, 2.81, 2.84, 2.84, 2.85, 2.93]}, "widening_over_the_clean_boundary_A": -0.06, "grains'_slide_from_the_start_A": 0.12, "largest_change_in_a_distance_under_3.5_A_from_the_start_A": 0.04, "guest's_Bader_charge_e": "left out, as the program doubted its basins"}, "notes_on_the_results": {"doubts": ["In r²SCAN and PBEsol and LAK this cell or the clean one lacks the second, refined self-consistent run, so their difference is less sure.", "In the transmission's longer slab r²SCAN leaves a force of 0.15 eV/Å on a relaxed atom."]}}, {"guests_per_nm2": 2.8, "guests'_spacing_along_their_rows_and_between_those_A": [4.9, 7.3], "doubts": ["Some of these results are doubtful; see the notes after them."], "results": {"r²SCAN": {"specific_resistance_fOhm_m2": 0.709, "conductance_per_fOhm_m2": 0.7058, "perfect_crystal's_ballistic_conductance_per_fOhm_m2": 1.41, "percent_of_channels_reflected": 50.0, "program's_estimate_of_the_k_sum's_error_in_the_conductance_percent": 0.8}, "PBEsol": {"specific_resistance_fOhm_m2": 0.646, "conductance_per_fOhm_m2": 0.7597, "perfect_crystal's_ballistic_conductance_per_fOhm_m2": 1.49, "percent_of_channels_reflected": 49.0, "program's_estimate_of_the_k_sum's_error_in_the_conductance_percent": 0.7}, "LAK": {"specific_resistance_fOhm_m2": 0.722, "conductance_per_fOhm_m2": 0.692, "perfect_crystal's_ballistic_conductance_per_fOhm_m2": 1.38, "percent_of_channels_reflected": 50.0, "program's_estimate_of_the_k_sum's_error_in_the_conductance_percent": 0.8}}, "clean_boundary's_specific_resistance_fOhm_m2": {"r²SCAN": 0.437, "PBEsol": 0.386, "LAK": 0.45}, "added_resistance_fOhm_m2": {"r²SCAN": 0.272, "PBEsol": 0.26, "LAK": 0.273}, "added_as_percent_of_the_clean": {"r²SCAN": 62, "PBEsol": 67, "LAK": 61}, "agreement": "All 3 methods with a value have it raise the resistance, by 61% to 67%.", "in_r²SCAN": {"guest's_neighbours_within_1.25_times_its_shortest_bonds_A": {"Al": [2.7, 2.71, 2.79, 2.8, 2.8, 2.8, 2.82, 2.83, 2.83, 2.85, 2.86, 2.91]}, "widening_over_the_clean_boundary_A": -0.05, "grains'_slide_from_the_start_A": 0.3, "largest_change_in_a_distance_under_3.5_A_from_the_start_A": 0.16, "guest's_Bader_charge_e": "left out, as the program doubted its basins"}, "notes_on_the_results": {"doubts": ["In r²SCAN and PBEsol and LAK this cell or the clean one lacks the second, refined self-consistent run, so their difference is less sure.", "In the transmission's longer slab r²SCAN leaves a force of 0.18 eV/Å on a relaxed atom."]}}, {"guests_per_nm2": 5.61, "guests'_spacing_along_their_rows_and_between_those_A": [4.0, 4.5], "doubts": ["Some of these results are doubtful; see the notes after them."], "results": {"r²SCAN": {"specific_resistance_fOhm_m2": 0.996, "conductance_per_fOhm_m2": 0.5873, "perfect_crystal's_ballistic_conductance_per_fOhm_m2": 1.42, "percent_of_channels_reflected": 58.5, "program's_estimate_of_the_k_sum's_error_in_the_conductance_percent": 0.7}, "PBEsol": {"specific_resistance_fOhm_m2": 0.938, "conductance_per_fOhm_m2": 0.6225, "perfect_crystal's_ballistic_conductance_per_fOhm_m2": 1.5, "percent_of_channels_reflected": 58.4, "program's_estimate_of_the_k_sum's_error_in_the_conductance_percent": 0.7}, "LAK": {"specific_resistance_fOhm_m2": 0.988, "conductance_per_fOhm_m2": 0.5857, "perfect_crystal's_ballistic_conductance_per_fOhm_m2": 1.39, "percent_of_channels_reflected": 57.9, "program's_estimate_of_the_k_sum's_error_in_the_conductance_percent": 0.6}}, "clean_boundary's_specific_resistance_fOhm_m2": {"r²SCAN": 0.437, "PBEsol": 0.386, "LAK": 0.45}, "added_resistance_fOhm_m2": {"r²SCAN": 0.56, "PBEsol": 0.552, "LAK": 0.538}, "added_as_percent_of_the_clean": {"r²SCAN": 128, "PBEsol": 143, "LAK": 120}, "agreement": "All 3 methods with a value have it raise the resistance, by 120% to 143%.", "in_r²SCAN": {"guest's_neighbours_within_1.25_times_its_shortest_bonds_A": {"Al": [2.72, 2.72, 2.78, 2.79, 2.81, 2.81, 2.81, 2.81, 2.83, 2.84, 2.86, 2.86]}, "widening_over_the_clean_boundary_A": -0.2, "grains'_slide_from_the_start_A": 0.56, "largest_change_in_a_distance_under_3.5_A_from_the_start_A": 0.26, "guest's_Bader_charge_e": "left out, as the program doubted its basins"}, "notes_on_the_results": {"doubts": ["From its start at the searched site the grains slid by 0.6 Å, and neighbours' distances changed by up to 0.3 Å. So the boundary has changed its form, and the added resistance includes that.", "In r²SCAN and PBEsol and LAK this cell or the clean one lacks the second, refined self-consistent run, so their difference is less sure.", "In the transmission's longer slab r²SCAN leaves a force of 0.16 eV/Å on a relaxed atom."]}}], "the_boundary": {"about": "In r²SCAN, for the clean boundary in the periodic bicrystal. A bond joins atoms within 3.41 Å. An atom is disturbed if its neighbours lie, as a root mean square, over a tenth of the shortest bond from their places in either grain.", "lattice_constants_A": [3.995, 3.995, 3.995], "energy_J_m2": 0.65, "excess_volume_A3_per_A2": 0.49, "repeat's_area_A2": 17.8, "the_boundary's_plane_is": "a mirror", "disturbed_atoms_per_nm2": 28.0, "net_bonds_missing_per_nm2": 16.8, "shortest_distances_A": {"bicrystal": {"Al–Al": 2.54}, "bulk": {"Al–Al": 2.82}}}, "structure_at_5.61_guests_per_nm2": {"guest's_place_among_the_atoms_between_counted_from_0": 8, "repeat_in_the_plane_A": [[3.9947, 0.0, 0.0], [-1.9973, 4.4662, 0.0]], "lower_crystal": {"fills_the_heights_below_A": 4.292, "vectors_A": [[-3.9947, 0.0, 0.0], [-1.9973, -4.4662, 0.0], [-1.9973, -1.7865, 0.8932]], "atoms_A": [["Al", 0.003, -0.022, 7.418]]}, "atoms_between_A": [["Al", 0.003, 0.872, 4.745], ["Al", 0.003, 3.541, 5.633], ["Al", 2.0, 1.75, 6.526], ["Al", 2.0, 4.444, 7.42], ["Al", 0.003, 2.677, 8.315], ["Al", 2.0, 0.919, 9.241], ["Al", 2.0, 3.617, 10.131], ["Al", 0.003, 1.836, 11.002], ["Ti", 0.003, 4.468, 11.914], ["Al", 2.0, 2.67, 12.741], ["Al", 0.003, 0.923, 13.515], ["Al", 0.003, 3.761, 14.669], ["Al", 0.003, 1.383, 16.018], ["Al", 2.0, 3.182, 16.649], ["Al", 2.0, 0.484, 17.614], ["Al", 0.003, 2.317, 18.566], ["Al", 2.0, 4.089, 19.416], ["Al", 2.0, 1.416, 20.31], ["Al", 0.003, 3.212, 21.217], ["Al", 0.003, 0.533, 22.11], ["Al", 2.0, 2.324, 23.004], ["Al", 0.003, 4.117, 23.887], ["Al", 0.003, 1.442, 24.781]], "upper_crystal": {"fills_the_heights_above_A": 25.238, "vectors_A": [[3.9947, 0.0, 0.0], [1.9973, 4.4662, 0.0], [1.9973, 1.7865, 0.8932]], "atoms_A": [["Al", 0.003, 0.558, 22.112]]}}, "run_times": ["r²SCAN relaxation between two leads, in our DFT code, 2 runs (39 atoms): 9 to 28 s each on 16 vCPUs (AMD EPYC, AMD EPYC 9755).", "r²SCAN relaxation of a bicrystal and its third vector, in our DFT code, 2 runs (160 atoms): 8 to 14 s each on one H100.", "r²SCAN relaxation between two leads, in our DFT code, 2 runs (78 to 195 atoms): 11 to 16 s each on one H100.", "r²SCAN transmission in our DFT code (285 atoms): 2,194 s on 32 vCPUs (Intel Xeon).", "PBEsol transmission in our DFT code (285 atoms): 1,691 s on 32 vCPUs (AMD EPYC).", "LAK transmission in our DFT code (285 atoms): 31,775 s on 32 vCPUs (Intel Xeon).", "r²SCAN transmission in our DFT code, 2 runs (57 atoms): 272 to 303 s each on 16 vCPUs (AMD EPYC, Intel Xeon).", "PBEsol transmission in our DFT code, 2 runs (57 atoms): 275 to 513 s each on 16 vCPUs (AMD EPYC 9755, Intel Xeon).", "LAK transmission in our DFT code, 2 runs (57 atoms): 260 to 785 s each on 16 vCPUs (AMD EPYC 9R45, Intel Xeon).", "r²SCAN relaxation of a bicrystal and its third vector, in our DFT code, 4 runs (32 to 64 atoms): 10 to 58 s each on 16 vCPUs (AMD EPYC 9755, Intel Xeon, Intel Xeon 6975P-C).", "r²SCAN transmission in our DFT code (114 atoms): 70 s on one H100.", "PBEsol transmission in our DFT code (114 atoms): 52 s on one H100.", "LAK transmission in our DFT code (114 atoms): 85 s on one H100."]}